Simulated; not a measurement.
{"material": "amorphous Zr₇₃W₂₇", "nominal_atomic_percent": {"W": 27.0, "Zr": 73.0}, "how_its_cells_were_made": "The learned potential PET-MAD-S 1.6 cooled 6 melts of about 100 atoms (starting temperature 2100 to 2700 K) at 17 to 57 K/ps, with its pressure corrected to DFT's, to 45% of their starting temperature, and then to 300 K in a few ps. VASP, in r²SCAN at one k-point, without spin, then relaxed each glass's atoms and volume at 0 K. So fast a quench leaves more disorder than a real glass has, and the composition may really crystallise or unmix.", "cells": 6, "density": {"method": "The volume that VASP's r²SCAN gave after the learned potential's quench.", "known_error": "Against 31 measured amorphous metals it was 3% high on average, and its root-mean-square error in a change was 9%.", "g_per_cm3": 9.07}, "resistivity": {"method": "Calculated by the Kubo–Greenwood formula, in r²SCAN without spin, by our plane-wave PAW DFT code, at 500 eV on a shifted 3×3×3 mesh. The formula's delta function is broadened to a half-width of 0.1 eV at 1/e of its height. The cells' conductivities are averaged over the axes and then over the cells. The structure is VASP's relaxed one, with no thermal motion, so the temperature enters only by the Fermi function. Spin–orbit coupling, localisation beyond the cell, and a real sample's impurities, voids and surfaces are left out.", "known_error": "It narrowly missed our bar on 93 measured amorphous metals with under 40% of Mn, Fe and Co. It was about 10% low on average, and the root-mean-square error of the logarithm was 26% (32% among films), against 53% for one constant. By a split made afterwards, the 71 that are based on transition metals give 21% against 28%, with 83% of clearly different pairs in the right order, where our bar is 85%. All ten that measure over 300 µΩ cm came out at 0.4 to 0.7 of that. Only one of the 93 held nitrogen, and none was a boride or phosphide of an early transition metal.", "numerical_tests": "In tests on other cells, a 4×4×4 mesh moved seven resistivities by −2 to +7%. In PBEsol, 200 atoms moved three glasses' by about 1%, and raised a better conductor's by 19%. Our own sum on VASP's matrix elements agreed within 3% in three cells, in r²SCAN and PBEsol.", "cautions": ["Some of these results are doubtful; see the notes after them."], "at_300_k_microohm_cm": 142.0, "its_standard_error_over_the_cells": 2.0, "by_cell_microohm_cm": {"1": 151.0, "2": 143.0, "3": 140.0, "4": 136.0, "5": 140.0, "6": 140.0}, "at_other_broadenings_microohm_cm": {"0.05 eV": 144.0, "0.2 eV": 138.0, "0.4 eV": 134.0}, "notes_on_the_results": {"cautions": ["In cells 1 and 5, the program found no broadening at which the conductivity is level at 300 K.", "Among the checked alloys that were calculated at 100 to 200 µΩ cm, one constant did as well as this method (22%), so a small difference from another such alloy may not be real."]}}, "thermal_conductivity": {"method": "The electrons' part is from the same Kubo–Greenwood sums, in r²SCAN without spin, by our plane-wave PAW DFT code. The vibrations' part is by the harmonic theory of Allen and Feldman, in r²SCAN without spin, by our plane-wave PAW DFT code. That relaxed the atoms of cells 1 and 2 again, and found the force constants by perturbation theory, at 500 eV and Γ with the levels smeared by 0.2 eV. They were interpolated to 4×4×4 wavevectors, and the theory's delta function was given a standard deviation of 0.43 to 0.44 meV. The structure is frozen at every temperature. Anharmonicity and the long free paths of sound waves are left out.", "known_error": "It failed our check on 17 totals from laboratories, with a root-mean-square error of the logarithm of 44%, against 42% for a guess from one resistivity for all. Without one paper's three Fe–Sn films, whose values are indirect, those are 27 and 39%. By a split made afterwards, the seven non-magnetic ones, all bulk glasses of Zr or Pd, give 9 and 15%, but are too few to judge by. The electrons' part has the resistivity's error. In five non-magnetic glasses the vibrations' part was 0.4 to 0.8 of what the measured total leaves after the Wiedemann–Franz law. Only room temperature was compared.", "total_at_300_k_w_per_m_k": 5.76, "electrons_part_at_300_k_w_per_m_k": 5.21, "their_lorenz_number_v2_per_k2": 2.46e-08, "vibrations_part_at_300_k_w_per_m_k": 0.55, "total_by_temperature_w_per_m_k": {"100 K": 2.18, "150 K": 3.1, "200 K": 3.99, "250 K": 4.87, "300 K": 5.76, "400 K": 7.53, "500 K": 9.31, "600 K": 11.1}}, "thermopower": {"method": "The same Kubo–Greenwood sums, in r²SCAN without spin, by our plane-wave PAW DFT code.", "known_error": "It isn't converged in the mesh or the broadening, and halving or doubling that flipped its sign in about a third of 270 alloys. In three papers' nine glasses, eight of them based on Ca or Ga, its sign was right, and its root-mean-square error was 4 µV/K, against 6 for guessing zero. It didn't follow their changes with composition.", "at_300_k_microvolt_per_k": 1.1, "its_standard_error_over_the_cells": 0.8, "at_other_broadenings_microvolt_per_k": {"0.05 eV": 2.0, "0.2 eV": 1.7}}, "density_of_states": {"method": "Our sums over the same levels, in r²SCAN without spin, by our plane-wave PAW DFT code, each broadened by exp(−x²/s²) with s = 0.15 eV, and counting both spins.", "known_error": "It wasn't checked against measurements. A measured Sommerfeld coefficient is larger than the bare one, by the electrons' coupling to vibrations and spins.", "at_the_fermi_level_per_ev_and_atom": 1.0, "bare_sommerfeld_coefficient_mj_per_k2_and_mole_of_atoms": 2.5, "by_depth_below_the_fermi_level_per_ev_and_atom": {"0.5 eV": 1.24, "1 eV": 1.32, "1.5 eV": 1.29, "2 eV": 1.07, "2.5 eV": 0.94, "3 eV": 1.01, "3.5 eV": 0.74, "4 eV": 0.35, "4.5 eV": 0.2, "5 eV": 0.13, "5.5 eV": 0.11, "6 eV": 0.07, "6.5 eV": 0.05, "7 eV": 0.01, "7.5 eV": 0.0, "8 eV": 0.0}}, "thermodynamics": {"method": "Our harmonic sums over the modes of cells 1 and 2, in r²SCAN without spin, by our plane-wave PAW DFT code, at constant volume and with no part for electrons or spins.", "known_error": "They weren't checked against measurements. They leave out anharmonicity, expansion, the glass transition and the configurational entropy.", "heat_capacity_j_per_g_k": {"100 K": 0.159, "150 K": 0.186, "200 K": 0.198, "250 K": 0.204, "300 K": 0.207, "400 K": 0.21, "500 K": 0.212, "600 K": 0.213}, "vibrational_entropy_at_300_k_j_per_k_and_mole_of_atoms": 39.8, "zero_point_energy_mev_per_atom": 24.1}, "notes_on_the_results": {"remarks": ["1 of the 6 melts showed Bragg peaks at first, and ended amorphous only when cooled again, faster."]}, "run_times": ["r²SCAN ground state and Kubo–Greenwood sums in our DFT code, 6 runs (100 atoms): 364 to 478 s each on 16 vCPUs (AMD EPYC).", "r²SCAN relaxation, perturbation theory and Allen–Feldman sums in our DFT code, 2 runs (100 atoms): 3,737 to 3,810 s each on 16 vCPUs (AMD EPYC)."]}